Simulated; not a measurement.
{"formula": "Ti5VIr4", "space_group": "Pmma", "property": "relaxed structure and formation energy", "method": {"name": "r²SCAN", "program": "dft", "known_error": "On magnetic metals in our tests, it missed measured formation enthalpies by 0.08 eV per atom and volumes by 2% on average. Its competing phases and elements may have used any of our builds. Put on one zero, their energies agreed within 0.13 meV per atom in nine of ten, but about one magnetic run in fifty ended in another state."}, "notes": ["A learned potential took the relaxation's first steps, and DFT finished it. No distortion of lower symmetry was looked for, except any that an order of spins or orbitals brings, so the crystal may be unstable against one.", "The values with spin–orbit coupling rest on a further run, with no atom moved and the spins started along c. All the others leave it out.", "The hull is built from a list of measured and predicted phases of these elements, in the same method. Most of those were relaxed by a learned potential and then loosely by DFT, which in a few left the potential's cell as it was.", "In our tests the cohesive energies of 22 transition metals missed by 0.4 eV per atom on average, and a compound carries its elements' errors in proportion.", "The states at the Fermi level are averaged over about 0.1 eV.", "A label such as Ti1 counts that element's sites, in the structure's order.", "The formation energy is relative to ω-Ti (lower in r²SCAN than its usual form), bcc V and fcc Ir.", "Our list of phases has no other structure of this formula, so none was compared.", "r²SCAN can give a metal moments that are too large, or that the real one lacks, and can choose the wrong order."], "caution": "Some of these results are doubtful; see the notes after them.", "values": {"formation_energy_eV_per_atom": -0.768, "energy_above_hull_meV_per_atom": 94, "cohesive_energy_eV_per_atom": 6.43, "band_gap_eV": 0.0, "states_at_fermi_level_per_eV_per_atom": 0.81, "unenhanced_sommerfeld_coefficient_mJ_per_K2_per_mol_of_atoms": 1.91, "density_g_per_cm3": 11.72, "volume_Å3_per_atom": 15.01, "magnetic_order": "antiferromagnetic", "kind_of_order_is_decided_in_this_method": true, "net_moment_μB_per_formula_unit": 0.0, "formation_energy_with_spin_orbit_eV_per_atom": -0.764, "band_gap_with_spin_orbit_eV": 0.0, "states_at_fermi_level_with_spin_orbit_per_eV_per_atom": 0.8, "dimensions_of_bonding": 3, "is_polar": false, "nearest_neighbours_Å": {"Ti–Ir": 2.63, "Ti–V": 2.68}, "neighbours": {"Ti1": "8 Ir (2 at 2.65, 4 at 2.67 and 2 at 2.75 Å) and 6 Ti (2 at 2.96, 2 at 3.03 and 2 at 3.31 Å)", "Ti2": "8 Ir at 2.63 to 2.78 Å and 6 Ti at 2.96 to 3.27 Å", "Ti3": "4 Ir (1 at 2.68, 2 at 2.70 and 1 at 2.80 Å), 4 V (2 at 2.68, 1 at 2.71 and 1 at 2.74 Å) and 6 Ti at 3.02 to 3.19 Å", "V": "8 Ti (4 at 2.68, 2 at 2.71 and 2 at 2.74 Å), 2 Ir at 3.07 Å and 4 V (2 at 3.11 and 2 at 3.22 Å)", "Ir1": "8 Ti at 2.63 to 2.78 Å and 4 Ir (3 at 2.94 and 1 at 2.97 Å)", "Ir2": "8 Ti at 2.66 to 2.80 Å, 3 Ir (1 at 2.97 and 2 at 3.04 Å) and 1 V at 3.07 Å"}, "lowest_mixture_of_other_formulas": [{"formula": "Ti3VIr2", "space_group": "P-3m1", "share_of_atoms": 0.6, "formation_energy_eV_per_atom": -0.799, "structure_is_by_analogy": true}, {"formula": "TiIr", "space_group": "Cmmm", "share_of_atoms": 0.4, "formation_energy_eV_per_atom": -0.957, "structure_is_from": "OQMD"}], "energy_above_that_mixture_meV_per_atom": 94}, "structure": {"cell": {"a": 4.422, "b": 15.005, "c": 4.525}, "sites": [["Ti", "2e", 0.25, 0, 0.2283], ["Ti", "4k", 0.25, 0.1971, 0.2332], ["Ti", "4k", 0.25, 0.3986, 0.2458], ["V", "2f", 0.25, 0.5, 0.7421], ["Ir", "4k", 0.25, 0.0981, 0.714], ["Ir", "4k", 0.25, 0.2957, 0.7303]], "relaxed_in": "r²SCAN", "before_relaxation": {"source": "a calculated one from the Alexandria database", "space_group": "P4/mmm", "cell": {"a": 3.149, "c": 15.223}, "sites": [["Ti", "1a", 0, 0, 0], ["Ti", "2g", 0, 0, 0.1999], ["Ti", "2g", 0, 0, 0.4017], ["V", "1d", 0.5, 0.5, 0.5], ["Ir", "2h", 0.5, 0.5, 0.099], ["Ir", "2h", 0.5, 0.5, 0.2968]]}}, "notes_on_the_results": {"notes": ["The crystal's relaxation began in space group P4/mmm with 10 atoms in the primitive cell, and didn't keep that symmetry.", "Against the structure on which the magnetic orders were first compared, the lowest one's relaxation strains the crystal by up to 2.1% and shifts atoms by up to 0.16 Å."]}, "run_times": {"relaxation_and_ground_state": ["The learned potential PET-OMat, first guess at the structure, which DFT may not use (10 atoms): 7 s on 4 vCPUs (AMD EPYC).", "r²SCAN single point, 5 runs (10 atoms): from 11 s (256 k-points, light settings) to 51 s (576 k-points, spin-polarised) on 4 vCPUs (Intel Xeon), summing to 2.2 min.", "r²SCAN single point, 12 runs (spin-polarised): from 7 s (20 atoms, 128 k-points, light settings) to 2.6 min (40 atoms, 162 k-points) on 16 vCPUs, summing to 8.1 min.", "r²SCAN relaxation, 6 runs (spin-polarised): from 38 s (10 atoms, 288 k-points, 6 steps) to 5.6 min (40 atoms, 162 k-points, 5 steps) on 16 vCPUs (Intel Xeon), summing to 18 min.", "r²SCAN single point with band energies (40 atoms, 162 k-points, bands at 84 k-points, spin-polarised): 4.0 min on 16 vCPUs (Intel Xeon).", "r²SCAN single point with density of states (40 atoms, 32 k-points, 256-point k-mesh for the density of states, spin-polarised): 92 s on 16 vCPUs (Intel Xeon).", "r²SCAN+SOC single point with density of states (40 atoms, 32 k-points, 256-point k-mesh for the density of states): 7.8 min on 16 vCPUs (Intel Xeon).", "Together these used 11 vCPU-hours."]}}